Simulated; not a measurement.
{"formula": "Y2Ti2GeSi", "space_group": "P4mm", "property": "Bader charges", "method": {"name": "r²SCAN, with Bader's analysis of the density", "program": "our DFT code", "known_error": "In our tests on over 100 crystals, our DFT code's and VASP's mean charges of an element differed by 0.01 e in the median, and by about 0.3 e at most, in perchlorates, where our DFT code's match a calculation with all the electrons."}, "notes": ["A Bader charge is not an oxidation state: in a salt it's usually smaller, and in an alloy it also counts how the atoms share the space.", "Our own script averages the atoms' charges, and gives any maximum of the density on a bond between two like atoms of a non-metal or metalloid to those atoms.", "The remaining notes are on the crystal's structure and ground state.", "r²SCAN can give a metal moments that are too large, or that the real one lacks, and can choose the wrong order."], "caution": "Some of these results are doubtful; see the notes after them.", "values": {"mean_charges_e": null}, "structure": {"cell": {"a": 4.032, "c": 7.707}, "sites": [["Y", "1a", 0, 0, 0], ["Y", "1b", 0.5, 0.5, 0.3033], ["Ti", "2c", 0.5, 0, 0.6555], ["Ge", "1a", 0, 0, 0.4133], ["Si", "1b", 0.5, 0.5, 0.8893]], "relaxed_in": "r²SCAN", "starting_structure": "a calculated one from the Open Quantum Materials Database"}, "ground_state": {"method": "r²SCAN", "program": "our DFT code", "energy_above_hull_meV_per_atom": 0, "magnetic_order": "antiferromagnetic"}, "notes_on_the_results": {"notes": ["A run for this analysis departs from the ground state's: a moment differs by 0.18 μB. So one of the two isn't converged, or they are in different states. For that reason its figures, which follow, don't count as the crystal's values.", "Bader charges, in e, as each element's mean: Y +1.53, Ti +0.80, Ge −2.28 and Si −2.38.", "The atoms' regions have mean volumes, in Å³, of: Y 17.3, Ti 14.2, Ge 31.2 and Si 31.2."]}, "run_times": {"this_property": ["Our DFT code, r²SCAN single point with Bader charges (12 atoms, 392 k-points, spin-polarised): 38 s on 16 vCPUs (AMD EPYC)."]}}